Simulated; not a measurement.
{"formula": "LaCuO3", "space_group": "Pm-3m", "property": "magnetic ground state among collinear orders", "method": {"name": "r²SCAN", "program": "dft", "known_error": "On insulators without a U in our tests, it told rightly whether a magnet has a net moment or is an antiferromagnet in 124 of 135, missed measured ordered moments by 0.4 μB on average, and gave an order to 9 of 22 that really have none."}, "notes": ["The moments are spins alone, and a site's is that within a sphere whose radius is about 0.4 of its atom's shortest bond.", "A real form can lie above another if it is made at high pressure or temperature. DFT can also misrank two forms, as r²SCAN puts rutile above anatase, and hcp Co above bcc."], "caution": "Some of these results are doubtful; see the notes after them.", "structure": {"cell": {"a": 3.841}, "sites": [["La", "1a", 0, 0, 0], ["Cu", "1b", 0.5, 0.5, 0.5], ["O", "3c", 0, 0.5, 0.5]], "relaxed_in": "r²SCAN", "starting_structure": "a measured one from the Crystallography Open Database"}, "values": {"magnetic_order": "antiferromagnetic", "kind_of_order_is_decided_in_this_method": true, "net_moment_μB_per_formula_unit": 0.0, "site_moments_μB": {"Cu": [0.67, -0.67]}, "list_of_orders": [{"order": "the ground state's order (spins opposed in all of the Cu–Cu pairs at 3.84 Å)", "energy_meV_per_magnetic_atom": -40}, {"order": "no moments", "energy_meV_per_magnetic_atom": 0}]}, "ground_state": {"method": "r²SCAN", "program": "dft", "energy_above_hull_meV_per_atom": 18}, "notes_on_the_results": {"notes": ["By their coarse meshes of k-points, the list's energies can be several meV off.", "The crystal's relaxation began in space group P4/mmm with 5 atoms in the primitive cell, and ended within 0.03 Å of the higher symmetry of space group Pm-3m.", "The crystal lies 18 meV per atom above another structure of this formula, a measured one (COD 1551940) in space group R-3c.", "Spins are opposed in all of the Cu–Cu pairs at 3.84 Å and in none at 5.43 Å. The spins form alternating (111) layers, 2.2 Å apart. The pairs that O bridges at over 140° are Cu–O–Cu at 3.84 Å (180°), all opposed.", "This is the lowest state found from five collinear starts. The list's distances and energies, per Cu, are from rougher runs with fewer k-points, on the structure relaxed from parallel spins. With the two compared states relaxed and with the full k-points, this state lies 52 meV per Cu below the state without moments.", "Without a U, the gap in r²SCAN of a compound with moments on an open d shell can be several times too narrow."]}}